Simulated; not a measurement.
{"formula": "PtGa", "space_group": "P6_3/mmc", "property": "relaxed structure and formation energy", "method": {"name": "r²SCAN", "program": "our DFT code", "known_error": "On alloys and other crystals with few anions or none in our tests, it missed measured formation enthalpies by 0.05 eV per atom and volumes by 1.5% on average. Its competing phases and elements may have used any of our builds. Put on one zero, their energies agreed within 0.13 meV per atom in nine of ten, but about one magnetic run in fifty ended in another state."}, "notes": ["A learned potential took the relaxation's first steps, and DFT finished it. No distortion of lower symmetry was looked for, except any that an order of spins or orbitals brings, so the crystal may be unstable against one.", "The values with spin–orbit coupling rest on a further run, with no atom moved. All the others leave it out. In our tests on six compounds, our DFT code and VASP differed by 0.01 eV per atom on average in the coupling's effect on the formation energy.", "The hull is built from a list of measured and predicted phases of these elements, in the same method. Most of those were relaxed by a learned potential and then loosely by DFT, which in a few left the potential's cell as it was.", "In our tests the cohesive energies of 22 transition metals missed by 0.4 eV per atom on average, and a compound carries its elements' errors in proportion.", "The states at the Fermi level are averaged over about 0.1 eV.", "The formation energy is relative to fcc Pt and α-Ga."], "structure": {"cell": {"a": 3.769, "c": 5.483}, "sites": [["Pt", "2a", 0, 0, 0], ["Ga", "2c", "1/3", "2/3", 0.25]], "relaxed_in": "r²SCAN", "before_relaxation": {"source": "a calculated one from the Alexandria database", "space_group": "P6_3/mmc", "cell": {"a": 3.805, "c": 5.535}, "sites": [["Pt", "2a", 0, 0, 0], ["Ga", "2c", "1/3", "2/3", 0.25]]}}, "values": {"formation_energy_eV_per_atom": -0.708, "energy_above_hull_meV_per_atom": 0, "cohesive_energy_eV_per_atom": 4.97, "band_gap_eV": 0.0, "states_at_fermi_level_per_eV_per_atom": 0.23, "unenhanced_sommerfeld_coefficient_mJ_per_K2_per_mol_of_atoms": 0.54, "density_g_per_cm3": 13.04, "volume_Å3_per_atom": 16.87, "magnetic_order": "none", "formation_energy_with_spin_orbit_eV_per_atom": -0.674, "band_gap_with_spin_orbit_eV": 0.0, "states_at_fermi_level_with_spin_orbit_per_eV_per_atom": 0.24, "dimensions_of_bonding": 3, "is_polar": false, "nearest_neighbours_Å": {"Pt–Ga": 2.57}, "neighbours": {"Pt": "6 Ga at 2.57 Å and 2 Pt at 2.74 Å", "Ga": "6 Pt at 2.57 Å [distorted trigonal prism]"}, "shortest_distances_of_other_pairs_Å": {"Ga–Ga": 3.5}, "lowest_mixture_of_other_formulas": [{"formula": "Pt2Ga3", "space_group": "P-3m1", "share_of_atoms": 0.5, "formation_energy_eV_per_atom": -0.641, "structure_is_from": "the Materials Project"}, {"formula": "Pt3Ga2", "space_group": "P6_3/mmc", "share_of_atoms": 0.5, "formation_energy_eV_per_atom": -0.632, "structure_is_by_analogy": true}], "energy_above_that_mixture_meV_per_atom": -72}, "measured": ["Measured on GaPt (B20, P213): band gap 0 eV (a metal, no gap).", "Measured on PtGa (P213): formation enthalpy -114.6 kJ/mol (298 K, direct synthesis calorimetry).", "Measured on PtGa (P213): formation enthalpy -114.6 kJ/mol, or -0.5939 eV/atom (298 K, direct synthesis calorimetry)."], "notes_on_the_results": {"notes": ["Another structure of this formula, one from Alexandria in space group Pnma, is level with the crystal, and its volume is about 2% smaller.", "Another structure of this formula, one from the Materials Project in space group P2_13, lies 33 meV per atom above the crystal.", "The relaxed crystal is itself among the listed phases, one from Alexandria.", "No lower state came from starting with parallel spins."]}, "run_times": {"relaxation_and_ground_state": ["The learned potential PET-MAD, first guess at the structure, which DFT may not use (4 atoms): 12 s on 4 vCPUs (AMD EPYC).", "Our DFT code, r²SCAN single point, 4 runs (4 atoms): from 5 s (180 k-points, spin-polarised) to 7 s (700 k-points, spin-polarised, light settings) on 4 vCPUs, summing to 22 s.", "Our DFT code, r²SCAN relaxation (4 atoms, 700 k-points, 4 steps): 7 s on 4 vCPUs (Intel Xeon).", "Our DFT code, r²SCAN relaxation (4 atoms, 3,600 k-points, 4 steps): 10 s on 16 vCPUs (AMD EPYC).", "Our DFT code, r²SCAN single point with band energies (4 atoms, 847 k-points, bands at 251 k-points): 8 s on 4 vCPUs (AMD EPYC).", "Our DFT code, r²SCAN single point with density of states (4 atoms, 2,475 k-points): 11 s on 4 vCPUs (AMD EPYC).", "Our DFT code, r²SCAN+SOC single point with density of states (4 atoms, 2,475 k-points): 13 s on 16 vCPUs (AMD EPYC).", "Together these used 10 vCPU-minutes."]}}